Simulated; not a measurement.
{"formula": "Zr5Ni4Al", "space_group": "P4/m", "property": "plasma frequency and Fermi velocity", "method": {"name": "r²SCAN", "program": "The DFT code and BoltzTraP2 26.3.1", "known_error": "In our tests on 28 metals, its plasma frequencies missed the measured ones by 13% in the median and were mostly too high, most of all in the magnets Fe and FeSn, at 1.7 and 2.6 times the measured."}, "notes": ["BoltzTraP2 interpolated the bands from 420 irreducible k-points. The sums over the Fermi surface are at 300 K, without spin–orbit coupling. The plasma frequency is Drude's, unscreened. All electrons are taken to have one mean free path λ, which isn't calculated. Correlations that make electrons heavier are left out."], "caution": "The crystal's structure or ground state is in some doubt; see the notes after the results.", "structure": {"cell": {"a": 7.159, "c": 3.317}, "sites": [["Zr", "1a", 0, 0, 0], ["Zr", "4k", 0.1879, 0.3522, 0.5], ["Ni", "4j", 0.1225, 0.6319, 0], ["Al", "1c", 0.5, 0.5, 0]], "relaxed_in": "r²SCAN", "starting_structure": "a calculated one from the Materials Project"}, "values": {"plasma_frequency_eV": 2.65, "rms_fermi_velocity_1e5_m_per_s": 2.73, "resistivity_times_mean_free_path_1e-16_ohm_m2": 20.6, "lowest_plasma_frequency_eV": 2.23, "highest_plasma_frequency_eV": 3.32, "resistivity_times_mean_free_path_along_best_axis_1e-16_ohm_m2": 14.0, "resistivity_times_mean_free_path_along_worst_axis_1e-16_ohm_m2": 27.0}, "ground_state": {"method": "r²SCAN", "program": "dft", "energy_above_hull_meV_per_atom": 15, "magnetic_order": "none"}, "notes_on_the_results": {"notes": ["The plasma frequency is 2.23 eV in the ab plane and 3.32 along c, with a root mean square of 2.65.", "The resistivity times λ is 27.0 × 10⁻¹⁶ Ω m² in the ab plane and 14.0 along c, with a harmonic mean of 20.6.", "The remaining notes are on the crystal's structure and ground state.", "Learned potentials relaxed some other structures of this formula and put them higher, and DFT didn't calculate them, so one may still be lower."]}, "run_times": {"this_property": ["r²SCAN single point with band energies (10 atoms, 252 k-points, bands at 70 k-points): 17 s on 4 vCPUs (AMD EPYC).", "r²SCAN single point with band energies, 4 runs (10 atoms, 252 k-points): from 11 s (bands at 320 k-points) to 24 s (bands at 420 k-points) on 16 vCPUs (AMD EPYC), summing to 78 s.", "BoltzTraP2, band interpolation and Boltzmann transport, 3 runs (10 atoms, 8 bands): from 3 s (70 irreducible k-points) to 4 s (420 irreducible k-points) on 4 vCPUs (AMD EPYC), summing to 10 s.", "Together these used 23 vCPU-minutes."]}}